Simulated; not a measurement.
{"formula": "Ca2PdGe", "space_group": "Amm2", "property": "optical response and colour of a metal", "method": {"name": "r²SCAN", "program": "dft", "known_error": "In our tests on 21 metals, its reflectance near 633 nm missed the measured one by 4 percentage points in the median, but by 19 to 28 in copper, TiN and AuAl₂, and in an earlier test by 38 in VN."}, "notes": ["The spectrum is that of independent particles, without local fields or spin–orbit coupling. The free electrons' damping isn't calculated, but taken as 0.1 eV. The transitions between bands are smeared by 0.1 eV, and their lifetimes, which would smooth peaks and dips, are left out.", "A reflectance is a flat surface's at normal incidence, and the colour is that of its mirror reflection in daylight. They and ε are means over polarisations. The film is free-standing and has that mean ε, and the sunlight is AM1.5G. The sphere is far smaller than the wavelength, and a value for a range is a mean over photon energy. The dip is the lowest clear local minimum from 390 to 750 nm, and its place is only rough.", "The lowest plasmon is taken as the first energy at which ε₁ rises through zero with an ε₂ under 2, or under 5 if that zero is sharp. The strongest peak of energy loss can lie far higher."], "values": {"unscreened_plasma_energy_of_free_electrons_eV": 3.51, "least_unscreened_plasma_energy_over_polarisations_eV": 2.08, "polarisation_of_plasmon_and_onset": "along a", "lowest_plasmon_eV": 6.65, "interband_onset_eV": null, "reflectance_percent": {"450 nm": 41, "550 nm": 48, "633 nm": 55, "650 nm": 54}, "permittivity_at_633_nm": {"ε1": -1.1, "ε2": 16}, "dip_in_reflectance": {"wavelength_nm": 450, "reflectance_percent": 41}, "interband_ε2": {"0.5 eV": 7.5, "0.75 eV": 6.1, "1 eV": 8.3, "1.25 eV": 9.8, "1.5 eV": 17, "2 eV": 15, "3 eV": 11, "5 eV": 5.6}, "plasmonic_quality_−ε1/ε2_at_633_nm": 0.07, "colour_CIELAB": {"L*": 76, "a*": 3, "b*": 8, "C*": 9}, "sunlight_absorbed_by_an_opaque_piece_percent": 53, "daylight_through_a_10_nm_film_percent": 40, "width_of_hyperbolic_range_eV": 0.22, "absorption_of_a_small_sphere_in_water_um2_per_um3": {"400 to 700 nm": 22, "700 to 1350 nm": 5.6}, "mean_interband_ε2_from_800_to_2500_nm": 9.4}, "structure": {"cell": {"a": 4.481, "b": 4.489, "c": 10}, "sites": [["Ca", "2a", 0, 0, 0], ["Ca", "2b", 0.5, 0, 0.2882], ["Pd", "2a", 0, 0, 0.6982], ["Ge", "2b", 0.5, 0, 0.5923]], "relaxed_in": "r²SCAN", "starting_structure": "a guess, made by putting other elements into a known structure and scaling its cell"}, "ground_state": {"method": "r²SCAN", "program": "dft", "energy_above_hull_meV_per_atom": 79, "magnetic_order": "none"}, "notes_on_the_results": {"notes": ["The free electrons' plasma energy is 3.51 eV (5.1 along a, 2.5 along b and 2.1 along c). The plasmon is given for light polarised along a, where the crystal conducts best. That polarisation's ε₁ first rises through zero at 1.14 eV, but with an ε₂ of 10 that is too damped to count as a plasmon. The lowest zero that is sharp, or has little loss, is the plasmon at 6.65 eV. By axis, the lowest plasmons are: 6.65 eV (a zero at 1.14 eV is too damped) along a, none under 8 eV (a zero at 0.68 eV is too damped) along b and none under 8 eV (a zero at 0.53 eV is too damped) along c.", "Up to 8 eV, the mean ε₂ of the transitions between bands has local peaks of 19 at 1.7 eV and 12 at 2.9 eV. For light polarised along a, the ε₂ of the transitions between bands is already over 1 at 0.3 eV, the lowest energy that is looked at, so no onset is given. A clear window, in which it stays under 1 just above the plasmon, is looked for only where the plasmon lies under 5 eV.", "At 633 nm, by axis, ε is −14 + 16i along a, 3.9 + 15i along b and 6.6 + 18i along c. Depending on the polarisation, it reflects 71% along a, 46% along b and 47% along c, a contrast of 25 points.", "The absorption of a small sphere of it in water has no strong, clear peak between 0.5 and 5 eV, but rises to 75 μm² per μm³ by 5 eV. The sphere's plasmon needs ε₁ near −3.5 and a small ε₂.", "From 0.76 eV to 0.98 eV the crystal is hyperbolic: ε₁ is negative for one polarisation and positive for another, and in both larger in size than ε₂. The loss matters least at 0.91 eV, where ε is −15 + 10i along a, 8.6 + 8.6i along b and 11 + 7.3i along c. Its lower end is set by the positive ε₁, and just beyond it ε is 7.4 + 7.5i along c. Its upper end is set by the negative ε₁, and just beyond it ε is −9.2 + 9.4i along a."]}, "run_times": {"this_property": ["r²SCAN single point with independent-particle optics (4 atoms, 640 k-points, 320-point k-mesh for the optics, 71 bands, k·p interpolation between the k-points): 44 s on 4 vCPUs (AMD EPYC)."]}}